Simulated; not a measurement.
{"formula": "Pt3Cd", "space_group": "Pm-3m", "property": "orbital make-up of the electronic states", "method": {"name": "r²SCAN, with Löwdin's projections of the states", "program": "our DFT code", "known_error": "In our tests on 61 crystals, our DFT code and VASP agreed within 0.05 eV on a centre and 1 point on a share nine times in ten, but another choice of orbitals often changes a share by 10 to 60% of itself, and typically moves a centre by 0.1 eV, or by 0.3 for an early metal's d and 0.7 for a metal's p."}, "notes": ["Our DFT code projects the states on free atoms' orbitals, made orthogonal by Löwdin's method, and our own script averages over energy, so counts and shares are approximate.", "A shell's centre is the mean energy of the middle 80% of its filled states, over all its element's atoms, and its marks are the means around their 10% and 90% points. Its count includes its share of the bonds, so a formally empty shell has one too.", "In our tests against measurement (in arXiv:1505.05245 and arXiv:2007.11150), r²SCAN put the d states of Zn and Cd 1.6 to 3.2 eV too high.", "Energies are from the Fermi level, and states are counted down to −12 eV, or −17 for Cd 4d. A shell may have gaps between its marks, so its centre is a mean and needn't be a level. Weight in a distant band can pull a mark far out, and the centre too.", "Densities of states are of both spins, and are converged to about 5%, except beside narrow peaks and in dips. Those at the Fermi level are averaged over about 0.1 eV, so beside a steep edge they take in its tail.", "The rest of the states lies in shells that aren't named, such as most elements' outer s, or in no orbital, as between the atoms. Most metals' empty p shells aren't projected on, so their neighbours' counts and shares take in part of that weight.", "These states are calculated without spin–orbit coupling, which would split Pt 5d."], "values": {"filled_shells": {"Pt 5d": {"electrons_per_atom": 9.1, "centre_eV": -3.03, "lower_mark_eV": -5.3, "upper_mark_eV": -1.0}, "Cd 4d": {"electrons_per_atom": 10.0, "centre_eV": -8.89, "lower_mark_eV": -9.1, "upper_mark_eV": -7.6}}, "states_at_the_fermi_level_per_eV_per_atom": 0.99, "mean_states_per_eV_per_atom_in_ranges_from_the_fermi_level": {"−1.5 to 0 eV": 1.03, "−0.3 to 0 eV": 0.8, "0 to 0.3 eV": 0.95, "0 to 1.5 eV": 0.36}, "shares_at_the_fermi_level_percent": {"Pt 5d": 79, "Cd 4d": 1, "the rest": 20}, "states_at_the_fermi_level_per_eV_per_atom_of_its_element": {"Pt 5d": 1.04, "Cd 4d": 0.026}}, "structure": {"cell": {"a": 4.004}, "sites": [["Pt", "3c", 0, 0.5, 0.5], ["Cd", "1a", 0, 0, 0]], "relaxed_in": "r²SCAN", "starting_structure": "a calculated one from the Materials Cloud three-dimensional crystals database, as copied in the data set Massive Atomic Diversity"}, "ground_state": {"method": "r²SCAN", "program": "our DFT code", "energy_above_hull_meV_per_atom": 0, "magnetic_order": "none"}, "notes_on_the_results": {"notes": ["Within 1.5 eV of the Fermi level the density of states, per eV and atom and averaged over about 0.1 eV, is highest (2.31) at the lower end of that range. Within 1.5 eV of the Fermi level it is lowest (0.11) at the upper end of that range."]}, "run_times": {"this_property": ["Our DFT code, r²SCAN single point with density of states (4 atoms, 9×9×9 k-mesh, 16×16×16 k-mesh for the density of states): 10 s on 4 vCPUs (AMD EPYC)."]}}